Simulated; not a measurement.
{"formula": "Sc2Ru3Cu", "space_group": "R-3m", "property": "magnetic moments under pressure", "method": {"name": "r²SCAN, from cells of slightly less and more volume with the shape and atoms relaxed, at 0 K", "program": "dft", "known_error": "In our tests of r²SCAN on three strongly magnetic metals, the net moment's fall with pressure was within 12% of the measured one in two of them, but three times too small in YFe₂, and in 29 crystals whose d ln m/d ln V was 1 or more, another meta-GGA found no magnetic order in half, and typically differed by a factor of two in the rest."}, "caution": "The crystal's structure or ground state is in some doubt; see the notes after the results.", "values": {"log_moment_slope_with_log_volume": 7.01, "hydrostatic_bulk_modulus_GPa": 173}, "structure": {"cell": {"a": 5.128, "c": 12.475}, "sites": [["Sc", "6c", 0, 0, 0.3776], ["Ru", "9d", 0.5, 0, 0.5], ["Cu", "3a", 0, 0, 0]], "relaxed_in": "r²SCAN", "starting_structure": "a calculated one from the Alexandria database"}, "ground_state": {"method": "r²SCAN", "program": "dft", "energy_above_hull_meV_per_atom": 55, "magnetic_order": "ferromagnetic", "kind_of_order_is_decided_in_this_method": false}, "notes_on_the_results": {"notes": ["With 2% less and more volume (steps of 0.02 in ln V), and the shape and atoms relaxed, in the same magnetic order, the pressure changes by +3.62 and −3.29 GPa, which is a bulk modulus of 173 GPa. Each 1% of volume changes a by 0.29% and c by 0.41%.", "The integral of the spin density's size, which is 0.27 μB per atom, changes by −13.61% when squeezed and by +14.43% when stretched, so d ln m/d ln V is 7.01. The net moment changes by −0.105 and +0.111 μB per formula unit.", "The remaining notes are on the crystal's structure and ground state.", "The magnetic order is undecided, since the lowest states are too close to rank with confidence. DFT often gives a metal weak moments that the real one lacks, so this one's may not be real.", "The ground state leaves out spin–orbit coupling, which is strong on Ru, and can change or remove the moments, and with them the order and any gap."]}, "run_times": {"this_property": ["r²SCAN relaxation in a fixed cell, 5 runs (6 atoms, 1,024 k-points, spin-polarised): from 9 s (1 step) to 16 s (3 steps) on 16 vCPUs (AMD EPYC), summing to 60 s."]}}